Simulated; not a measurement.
{"material": "amorphous Be₀.₉Ti₀.₁O₁.₁ on monolayer WSe₂", "family": "amorphous insulators on monolayer channels", "design": {"channel": "WSe2", "host": "Be", "guest": "Ti", "share": 0.1, "nitrogen": 0}, "what": "one periodic stack of amorphous Be₀.₉Ti₀.₁O₁.₁ and monolayer WSe₂, with two interfaces", "formula": "Be72Ti8W12H8O92Se24", "method": "A stack is periodic, with one perfect trigonal prismatic sheet of 12 formula units between the two faces of a film of the insulator. The film was melted and quenched alone by the learned potential PET-MAD, with every mass set to 25 u, and four hydrogens on each face, which extra anions balance (two H₂O in an oxide). Restraints kept it within 21 Å, the anions apart, and each hydrogen on an anion near its face. That potential, with D3's dispersion, laid the sheet on the film and set the stack's height. Then r²SCAN+rVV10 relaxed its atoms for up to about eight steps at Γ, and r²SCAN at one other k-point lined up the sheet and the film's middle by the potentials at their atoms. The insulator's edges are medians over 6 cells of the glass alone, which PET-MAD quenched and r²SCAN relaxed. They are from PBE0 with 1/ε∞ of exact exchange, in one snapshot of PET-MAD's zero-point and 300 K vibrations. The sheet is cut from the 2H crystal, as r²SCAN+rVV10 relaxes that. Its edges are the free sheet's in HSE06, each moved as spin–orbit coupling moves r²SCAN's. The code is our DFT code, but for the crystal, the spin–orbit shifts and the glass's ε∞, which are VASP's.", "check_against_measurements": {"summary": "This method failed its check, against 20 barriers for holes by photoemission on MoS₂ and WS₂ of one or more layers. A change of insulator was 1.31 eV off (root mean square), where 0.5 was allowed and predicting no change gives 1.28. The values were 1.0 eV off, and the worst, one each of TiO₂ and ZnO, 2.5 eV. Three changes of channel on silica were 0.95 eV off, against 0.57. Six conduction edges by internal photoemission were from 0.4 eV too low to 1.4 eV too high. These figures are from before hydrogen was tethered to the anions in the melt. The channel's gap, which the barrier for electrons subtracts, is unchecked, as are the density, the permittivity and the bonds.", "properties": {}}, "caveats": ["The barriers rest on the dipoles of the film's faces, which the potential and the assumed amount of hydrogen set, and the standard errors leave that out. The potential feels no long-range field, and nothing keeps a film unpolarised. So a stack's barriers are for the film's middle, between faces whose own can differ by 2 eV. An insulator that is grown on a sheet may meet it quite differently, and its screening of the sheet's gap isn't included.", "A stack has a gap if r²SCAN gives it over 0.3 eV at its one k-point. The others are averaged in, and the mean is unsound if they are the majority.", "By our own rule, a cell is partly crystallised if its cations' strongest Bragg peak is over half a perfect crystal's. Glassy ones have 0.15 to 0.4 of it, and some lie between.", "The hybrid's gaps of these glasses can miss those of real films by about 2 eV either way. Silica's is 9.9 eV against a measured 8.9 (Afanas'ev and Stesmans, 2000).", "The quick quench leaves defects in some films, such as molecules of water, or silicon with under four anions."], "this_stack": {"electron_barrier_ev": 2.183, "hole_barrier_ev": 2.735, "r2scan_gap_at_one_k_point_ev": 2.265}, "mean_of_all_stacks": {"electron_barrier_ev": 1.904, "hole_barrier_ev": 3.011, "percent_with_a_gap": 100.0}, "partly_crystallised": false, "strongest_bragg_peak_of_the_cations": 0.141, "closest_pair_across_without_hydrogen": {"atoms": "Se–Be", "angstrom": 2.76}, "hydrogens_on_no_anion": 0, "oxygens_with_two_or_more_hydrogens": 1, "quench_ps": 15.6, "structure_from_learned_potential": {"lattice_angstrom": [[11.424, 0.0, 0.0], [-5.712, 9.894, 0.0], [0.0, 0.0, 23.671]], "sites_fractional": [["W", 0.1474, 0.6744, 0.0658], ["Se", 0.813, 0.3411, 0.9958], ["Se", 0.8126, 0.3421, 0.1356], ["W", 0.3125, 0.0075, 0.0663], ["Se", 0.9803, 0.6751, 0.9954], ["Se", 0.981, 0.6757, 0.1348], ["W", 0.1465, 0.1744, 0.0673], ["Se", 0.8129, 0.8411, 0.9955], ["Se", 0.8149, 0.8426, 0.137], ["W", 0.3133, 0.5086, 0.0676], ["Se", 0.9808, 0.1747, 0.9965], ["Se", 0.9796, 0.1753, 0.137], ["W", 0.4807, 0.8426, 0.0673], ["Se", 0.148, 0.5076, 0.9961], ["Se", 0.1455, 0.5082, 0.1372], ["W", 0.4789, 0.3413, 0.0673], ["Se", 0.1475, 0.0095, 0.9959], ["Se", 0.1464, 0.0074, 0.1371], ["W", 0.6474, 0.6771, 0.0672], ["Se", 0.3126, 0.3413, 0.9977], ["Se", 0.3131, 0.3415, 0.138], ["W", 0.8135, 0.008, 0.0665], ["Se", 0.4799, 0.6761, 0.9979], ["Se", 0.4805, 0.6759, 0.1379], ["W", 0.6462, 0.1739, 0.0663], ["Se", 0.3147, 0.8417, 0.9959], ["Se", 0.3124, 0.8411, 0.1364], ["W", 0.8135, 0.5087, 0.0657], ["Se", 0.4798, 0.1747, 0.9969], ["Se", 0.4792, 0.1744, 0.1361], ["W", 0.9804, 0.8428, 0.0659], ["Se", 0.6452, 0.5089, 0.9973], ["Se", 0.6479, 0.5095, 0.1366], ["W", 0.9804, 0.3418, 0.0663], ["Se", 0.6465, 0.0075, 0.996], ["Se", 0.6478, 0.0093, 0.1372], ["Be", 0.9779, 0.1205, 0.7266], ["O", 0.4029, 0.4427, 0.4216], ["O", 0.2379, 0.5746, 0.5707], ["Be", 0.4228, 0.8893, 0.3988], ["O", 0.3675, 0.047, 0.5053], ["Be", 0.6464, 0.3697, 0.87], ["O", 0.7645, 0.9327, 0.4842], ["Be", 0.5079, 0.5865, 0.4564], ["Be", 0.5387, 0.2093, 0.61], ["Be", 0.1278, 0.3639, 0.7691], ["Be", 0.7071, 0.1584, 0.2938], ["O", 0.7411, 0.5201, 0.8662], ["O", 0.3858, 0.9738, 0.7248], ["Ti", 0.4111, 0.4902, 0.7352], ["Be", 0.4345, 0.0426, 0.2646], ["Be", 0.6711, 0.2912, 0.2534], ["Be", 0.6975, 0.2214, 0.5059], ["O", 0.6293, 0.3908, 0.2719], ["O", 0.4106, 0.6173, 0.7878], ["O", 0.5631, 0.5455, 0.6849], ["O", 0.3874, 0.8892, 0.2718], ["O", 0.6163, 0.2235, 0.4534], ["Be", 0.9639, 0.8948, 0.3739], ["O", 0.668, 0.2775, 0.8327], ["O", 0.9952, 0.2551, 0.7456], ["Be", 0.152, 0.7693, 0.811], ["O", 0.1387, 0.4999, 0.7856], ["O", 0.4483, 0.5232, 0.8942], ["O", 0.8776, 0.4166, 0.7494], ["Be", 0.0712, 0.9207, 0.4724], ["Be", 0.2554, 0.2131, 0.7405], ["O", 0.5375, 0.8435, 0.8425], ["O", 0.4396, 0.0157, 0.8333], ["Ti", 0.1927, 0.3686, 0.4348], ["O", 0.6721, 0.6615, 0.4581], ["O", 0.196, 0.2876, 0.3672], ["Be", 0.798, 0.9909, 0.3405], ["Be", 0.6777, 0.9542, 0.441], ["Be", 0.7853, 0.7339, 0.3341], ["O", 0.6675, 0.6314, 0.2971], ["O", 0.8305, 0.88, 0.3408], ["O", 0.0417, 0.6148, 0.4372], ["Be", 0.4977, 0.5898, 0.6334], ["Be", 0.7156, 0.5418, 0.2696], ["Be", 0.8643, 0.5913, 0.8263], ["O", 0.9944, 0.2341, 0.5771], ["Be", 0.7124, 0.292, 0.7646], ["Be", 0.6632, 0.3588, 0.4187], ["O", 0.406, 0.5938, 0.3355], ["O", 0.1017, 0.0133, 0.346], ["O", 0.7371, 0.0325, 0.5911], ["O", 0.099, 0.074, 0.7337], ["O", 0.4264, 0.6308, 0.4927], ["O", 0.6579, 0.6829, 0.8254], ["O", 0.5348, 0.3064, 0.3808], ["Be", 0.0754, 0.9615, 0.7853], ["Be", 0.343, 0.5284, 0.5436], ["Be", 0.1921, 0.1488, 0.3783], ["Be", 0.7256, 0.5633, 0.4761], ["Be", 0.0899, 0.2842, 0.527], ["O", 0.1466, 0.9524, 0.6414], ["O", 0.3666, 0.1792, 0.7796], ["Be", 0.4872, 0.3074, 0.7376], ["O", 0.614, 0.2375, 0.5525], ["O", 0.6424, 0.1331, 0.7587], ["O", 0.1768, 0.9135, 0.7951], ["O", 0.9317, 0.8966, 0.8091], ["Be", 0.3372, 0.0183, 0.7842], ["O", 0.9105, 0.7228, 0.3605], ["Be", 0.0477, 0.9528, 0.6855], ["O", 0.791, 0.5999, 0.7703], ["Ti", 0.2221, 0.5982, 0.649], ["O", 0.9298, 0.7348, 0.5932], ["O", 0.1371, 0.8126, 0.3001], ["O", 0.4163, 0.0708, 0.6204], ["O", 0.6156, 0.9785, 0.679], ["Be", 0.1733, 0.9625, 0.3081], ["Be", 0.3052, 0.0282, 0.4369], ["O", 0.4881, 0.3119, 0.8857], ["Be", 0.5417, 0.0289, 0.7185], ["O", 0.0253, 0.1929, 0.465], ["Be", 0.7809, 0.8143, 0.4667], ["O", 0.5127, 0.4269, 0.7889], ["O", 0.3489, 0.556, 0.6771], ["Be", 0.0318, 0.488, 0.3934], ["O", 0.9764, 0.544, 0.3407], ["Be", 0.7085, 0.9365, 0.7112], ["Be", 0.4342, 0.2937, 0.8239], ["Be", 0.0737, 0.8451, 0.5833], ["O", 0.299, 0.7601, 0.3683], ["Be", 0.5095, 0.5646, 0.3068], ["O", 0.8414, 0.2477, 0.6579], ["O", 0.4308, 0.4061, 0.3073], ["O", 0.8767, 0.5908, 0.2607], ["O", 0.0131, 0.6336, 0.8184], ["O", 0.1001, 0.9594, 0.5348], ["Be", 0.9121, 0.5991, 0.4007], ["Be", 0.1764, 0.76, 0.4343], ["Ti", 0.8001, 0.7775, 0.767], ["Be", 0.3466, 0.425, 0.3537], ["O", 0.4748, 0.881, 0.5375], ["O", 0.7565, 0.0474, 0.2888], ["Be", 0.8901, 0.4581, 0.2916], ["O", 0.5804, 0.1386, 0.2542], ["Ti", 0.5616, 0.8796, 0.6033], ["Be", 0.7955, 0.4929, 0.723], ["Be", 0.3361, 0.8827, 0.5281], ["Ti", 0.116, 0.5828, 0.5158], ["Be", 0.9745, 0.3138, 0.6244], ["Be", 0.0117, 0.5158, 0.7845], ["O", 0.7706, 0.5034, 0.4266], ["O", 0.2497, 0.3405, 0.769], ["Be", 0.9038, 0.0382, 0.4512], ["Be", 0.5279, 0.3583, 0.3216], ["Ti", 0.2847, 0.8758, 0.6607], ["O", 0.2214, 0.8449, 0.5757], ["O", 0.6741, 0.1701, 0.3568], ["O", 0.0717, 0.411, 0.4914], ["Be", 0.6088, 0.3864, 0.5526], ["Be", 0.879, 0.7048, 0.654], ["O", 0.7336, 0.5207, 0.5366], ["O", 0.8135, 0.3177, 0.2699], ["O", 0.4143, 0.0187, 0.3945], ["O", 0.2498, 0.365, 0.5127], ["Be", 0.9401, 0.2859, 0.4648], ["O", 0.9153, 0.8169, 0.6992], ["O", 0.2799, 0.7527, 0.8193], ["Be", 0.8031, 0.1973, 0.387], ["O", 0.0692, 0.4366, 0.6623], ["O", 0.3831, 0.7982, 0.6413], ["Be", 0.403, 0.3369, 0.6286], ["O", 0.9217, 0.3318, 0.4047], ["O", 0.8027, 0.0586, 0.3984], ["Be", 0.564, 0.74, 0.8022], ["Be", 0.2669, 0.8111, 0.314], ["Be", 0.5785, 0.1299, 0.8162], ["O", 0.6646, 0.8214, 0.7504], ["O", 0.4204, 0.4719, 0.5861], ["Be", 0.5503, 0.1535, 0.3915], ["Be", 0.776, 0.0925, 0.6534], ["O", 0.9414, 0.9099, 0.4414], ["O", 0.3107, 0.0663, 0.2747], ["O", 0.1635, 0.8885, 0.4358], ["Be", 0.2776, 0.6248, 0.7981], ["Be", 0.437, 0.7748, 0.4864], ["Be", 0.6391, 0.4606, 0.6668], ["Be", 0.4206, 0.308, 0.4325], ["Be", 0.8457, 0.1382, 0.5545], ["O", 0.3715, 0.3029, 0.6941], ["Ti", 0.2681, 0.0523, 0.5745], ["O", 0.527, 0.8674, 0.4304], ["Be", 0.3639, 0.3423, 0.5397], ["O", 0.5532, 0.3546, 0.6174], ["O", 0.6382, 0.354, 0.721], ["Be", 0.6574, 0.5481, 0.8145], ["O", 0.7985, 0.5499, 0.6616], ["Be", 0.8666, 0.5868, 0.5733], ["O", 0.1855, 0.5069, 0.3951], ["Be", 0.3089, 0.6268, 0.366], ["Be", 0.499, 0.1931, 0.5019], ["O", 0.8135, 0.1993, 0.5021], ["O", 0.5764, 0.737, 0.6103], ["Be", 0.997, 0.6897, 0.3168], ["Be", 0.9319, 0.3315, 0.7095], ["O", 0.2737, 0.7566, 0.4813], ["Be", 0.4175, 0.8734, 0.8341], ["O", 0.9796, 0.5513, 0.5563], ["O", 0.2918, 0.1615, 0.4243], ["O", 0.4788, 0.328, 0.5006], ["O", 0.3017, 0.2222, 0.5846], ["O", 0.8527, 0.0298, 0.6925], ["O", 0.1582, 0.7058, 0.6843], ["H", 0.4621, 0.8732, 0.2739], ["H", 0.7776, 0.0285, 0.2519], ["H", 0.3262, 0.1568, 0.2702], ["H", 0.9122, 0.6188, 0.2224], ["H", 0.3956, 0.5159, 0.8608], ["H", 0.5379, 0.5955, 0.8822], ["H", 0.4754, 0.3862, 0.8993], ["H", 0.6215, 0.9177, 0.8554]]}, "structure_after_r2scan": {"lattice_angstrom": [[11.424, 0.0, 0.0], [-5.712, 9.894, 0.0], [0.0, 0.0, 23.671]], "sites_fractional": [["W", 0.0898, 0.6787, 0.065], ["Se", 0.7537, 0.3449, 0.9953], ["Se", 0.7537, 0.3447, 0.1359], ["W", 0.2535, 0.0106, 0.0664], ["Se", 0.9218, 0.6791, 0.9948], ["Se", 0.9237, 0.681, 0.1342], ["W", 0.0888, 0.1792, 0.0661], ["Se", 0.7545, 0.8452, 0.9944], ["Se", 0.7555, 0.8466, 0.1364], ["W", 0.2552, 0.512, 0.0659], ["Se", 0.9226, 0.1795, 0.9951], ["Se", 0.9212, 0.1787, 0.1364], ["W", 0.4212, 0.8454, 0.0657], ["Se", 0.0887, 0.5113, 0.9948], ["Se", 0.0882, 0.5121, 0.1364], ["W", 0.4217, 0.3453, 0.0665], ["Se", 0.089, 0.0131, 0.995], ["Se", 0.0876, 0.0122, 0.1368], ["W", 0.5886, 0.68, 0.066], ["Se", 0.2556, 0.3452, 0.9955], ["Se", 0.2551, 0.3457, 0.137], ["W", 0.7552, 0.012, 0.0652], ["Se", 0.4214, 0.6794, 0.9954], ["Se", 0.4215, 0.6793, 0.1366], ["W", 0.5873, 0.1774, 0.066], ["Se", 0.2552, 0.846, 0.9946], ["Se", 0.2542, 0.8441, 0.1364], ["W", 0.755, 0.5122, 0.0659], ["Se", 0.4194, 0.1763, 0.9965], ["Se", 0.421, 0.1777, 0.1368], ["W", 0.9218, 0.8474, 0.0652], ["Se", 0.5897, 0.5129, 0.9969], ["Se", 0.589, 0.5135, 0.1369], ["W", 0.9216, 0.3455, 0.0658], ["Se", 0.588, 0.0119, 0.9947], ["Se", 0.5886, 0.0107, 0.1358], ["Be", 0.9882, 0.1182, 0.7274], ["O", 0.4155, 0.4417, 0.4207], ["O", 0.2522, 0.5738, 0.5707], ["Be", 0.4342, 0.8855, 0.3962], ["O", 0.3794, 0.0476, 0.5057], ["Be", 0.6567, 0.3684, 0.8722], ["O", 0.7751, 0.9326, 0.4844], ["Be", 0.5201, 0.5858, 0.4555], ["Be", 0.5528, 0.2094, 0.6105], ["Be", 0.1382, 0.3621, 0.7695], ["Be", 0.7183, 0.1599, 0.2924], ["O", 0.7505, 0.519, 0.8678], ["O", 0.3982, 0.9737, 0.7254], ["Ti", 0.4226, 0.4888, 0.7355], ["Be", 0.4452, 0.0471, 0.2613], ["Be", 0.6885, 0.2951, 0.2489], ["Be", 0.7091, 0.2192, 0.5057], ["O", 0.646, 0.3924, 0.2713], ["O", 0.4204, 0.6155, 0.7879], ["O", 0.5754, 0.5445, 0.6852], ["O", 0.397, 0.8925, 0.2648], ["O", 0.6276, 0.2205, 0.4531], ["Be", 0.9759, 0.8944, 0.3745], ["O", 0.6764, 0.2761, 0.8338], ["O", 0.0046, 0.2523, 0.7469], ["Be", 0.1623, 0.7673, 0.8124], ["O", 0.1488, 0.4975, 0.7867], ["O", 0.4483, 0.5229, 0.8954], ["O", 0.8882, 0.4142, 0.7507], ["Be", 0.0813, 0.9239, 0.4741], ["Be", 0.266, 0.2117, 0.7409], ["O", 0.5483, 0.8419, 0.8426], ["O", 0.4497, 0.014, 0.8341], ["Ti", 0.2068, 0.37, 0.4345], ["O", 0.6839, 0.6606, 0.4582], ["O", 0.2072, 0.2875, 0.3671], ["Be", 0.8073, 0.9895, 0.3403], ["Be", 0.6889, 0.9538, 0.4411], ["Be", 0.7961, 0.7324, 0.336], ["O", 0.6789, 0.6276, 0.2997], ["O", 0.8415, 0.8791, 0.3416], ["O", 0.051, 0.6144, 0.4383], ["Be", 0.5113, 0.5901, 0.6339], ["Be", 0.7313, 0.5424, 0.2719], ["Be", 0.8742, 0.5898, 0.8281], ["O", 0.008, 0.2336, 0.5774], ["Be", 0.7216, 0.2892, 0.766], ["Be", 0.6751, 0.3553, 0.4176], ["O", 0.4139, 0.5831, 0.3332], ["O", 0.113, 0.0126, 0.3465], ["O", 0.7494, 0.0328, 0.5913], ["O", 0.1096, 0.0722, 0.734], ["O", 0.4384, 0.6301, 0.492], ["O", 0.6671, 0.6806, 0.8258], ["O", 0.5465, 0.3032, 0.3802], ["Be", 0.0855, 0.9594, 0.7857], ["Be", 0.3578, 0.5293, 0.5437], ["Be", 0.2032, 0.1483, 0.3783], ["Be", 0.7362, 0.5612, 0.4758], ["Be", 0.1034, 0.2837, 0.5268], ["O", 0.1586, 0.9512, 0.6426], ["O", 0.3762, 0.178, 0.7805], ["Be", 0.4985, 0.306, 0.7384], ["O", 0.6267, 0.2368, 0.5526], ["O", 0.6546, 0.1301, 0.7605], ["O", 0.1868, 0.9114, 0.796], ["O", 0.9417, 0.8956, 0.8094], ["Be", 0.3477, 0.017, 0.7852], ["O", 0.9232, 0.7226, 0.3614], ["Be", 0.0586, 0.9513, 0.6863], ["O", 0.8011, 0.5973, 0.7717], ["Ti", 0.2345, 0.5978, 0.6496], ["O", 0.9433, 0.7331, 0.5941], ["O", 0.1507, 0.8134, 0.3009], ["O", 0.4291, 0.0719, 0.621], ["O", 0.6271, 0.9776, 0.6795], ["Be", 0.1866, 0.9633, 0.3086], ["Be", 0.3167, 0.0276, 0.4366], ["O", 0.4982, 0.3136, 0.8867], ["Be", 0.5538, 0.0275, 0.7197], ["O", 0.0382, 0.1921, 0.4648], ["Be", 0.7917, 0.8139, 0.4675], ["O", 0.5227, 0.4256, 0.7895], ["O", 0.362, 0.5562, 0.6773], ["Be", 0.0451, 0.4883, 0.3938], ["O", 0.9896, 0.5433, 0.3412], ["Be", 0.7201, 0.9341, 0.711], ["Be", 0.4442, 0.2929, 0.8249], ["Be", 0.0862, 0.8464, 0.5849], ["O", 0.324, 0.7607, 0.3608], ["Be", 0.5203, 0.5568, 0.3057], ["O", 0.8536, 0.2474, 0.6583], ["O", 0.4413, 0.3977, 0.3062], ["O", 0.8916, 0.5937, 0.2622], ["O", 0.0233, 0.6314, 0.82], ["O", 0.111, 0.9605, 0.5365], ["Be", 0.9224, 0.5971, 0.4009], ["Be", 0.1783, 0.7605, 0.4399], ["Ti", 0.8098, 0.7748, 0.7677], ["Be", 0.3582, 0.4205, 0.3522], ["O", 0.4862, 0.8794, 0.5375], ["O", 0.767, 0.0469, 0.2883], ["Be", 0.9056, 0.4574, 0.2912], ["O", 0.5923, 0.1429, 0.2524], ["Ti", 0.5736, 0.8797, 0.6037], ["Be", 0.8064, 0.4907, 0.7247], ["Be", 0.3482, 0.8818, 0.5286], ["Ti", 0.1305, 0.5811, 0.5166], ["Be", 0.9879, 0.3131, 0.6252], ["Be", 0.0216, 0.5131, 0.7864], ["O", 0.7806, 0.5007, 0.4262], ["O", 0.26, 0.3393, 0.7684], ["Be", 0.915, 0.0381, 0.4512], ["Be", 0.5409, 0.3527, 0.32], ["Ti", 0.2972, 0.8757, 0.6616], ["O", 0.2347, 0.846, 0.5762], ["O", 0.6862, 0.171, 0.356], ["O", 0.0854, 0.4099, 0.4912], ["Be", 0.6239, 0.3869, 0.5531], ["Be", 0.8922, 0.7027, 0.6549], ["O", 0.7488, 0.5207, 0.5364], ["O", 0.8288, 0.3181, 0.268], ["O", 0.4235, 0.015, 0.394], ["O", 0.2637, 0.3646, 0.5124], ["Be", 0.9534, 0.2845, 0.4645], ["O", 0.9269, 0.8149, 0.6999], ["O", 0.2901, 0.7507, 0.8199], ["Be", 0.8149, 0.1976, 0.3863], ["O", 0.0833, 0.4357, 0.663], ["O", 0.395, 0.7975, 0.6412], ["Be", 0.4167, 0.3365, 0.6289], ["O", 0.9349, 0.3314, 0.4047], ["O", 0.8138, 0.0585, 0.3982], ["Be", 0.5743, 0.7385, 0.8023], ["Be", 0.2826, 0.8113, 0.3095], ["Be", 0.5897, 0.1275, 0.8179], ["O", 0.6749, 0.8187, 0.7501], ["O", 0.4344, 0.473, 0.5861], ["Be", 0.5602, 0.1499, 0.3906], ["Be", 0.7877, 0.092, 0.6538], ["O", 0.9526, 0.9103, 0.4421], ["O", 0.322, 0.0695, 0.2752], ["O", 0.1725, 0.8902, 0.4377], ["Be", 0.2879, 0.6228, 0.7988], ["Be", 0.4508, 0.7752, 0.4858], ["Be", 0.652, 0.4593, 0.6674], ["Be", 0.4337, 0.3075, 0.4316], ["Be", 0.8588, 0.1384, 0.5549], ["O", 0.3839, 0.3021, 0.6943], ["Ti", 0.2811, 0.0524, 0.5749], ["O", 0.5384, 0.8668, 0.4302], ["Be", 0.3787, 0.3428, 0.5396], ["O", 0.5669, 0.3547, 0.6176], ["O", 0.6485, 0.3512, 0.722], ["Be", 0.6667, 0.5459, 0.816], ["O", 0.8113, 0.5482, 0.6633], ["Be", 0.8818, 0.5869, 0.5726], ["O", 0.1999, 0.5096, 0.3959], ["Be", 0.3225, 0.6243, 0.3627], ["Be", 0.5116, 0.1932, 0.5018], ["O", 0.8269, 0.1997, 0.5023], ["O", 0.5902, 0.738, 0.611], ["Be", 0.0105, 0.6902, 0.3173], ["Be", 0.9409, 0.3281, 0.7109], ["O", 0.2837, 0.7564, 0.481], ["Be", 0.428, 0.8715, 0.8346], ["O", 0.9943, 0.5494, 0.5574], ["O", 0.3038, 0.1615, 0.4242], ["O", 0.4933, 0.3295, 0.5001], ["O", 0.3165, 0.223, 0.5844], ["O", 0.8642, 0.0285, 0.6925], ["O", 0.1706, 0.705, 0.6844], ["H", 0.4725, 0.8772, 0.2657], ["H", 0.7938, 0.0321, 0.2517], ["H", 0.3346, 0.1591, 0.2705], ["H", 0.9218, 0.6256, 0.2237], ["H", 0.3997, 0.52, 0.8611], ["H", 0.5402, 0.593, 0.8848], ["H", 0.4837, 0.3869, 0.9002], ["H", 0.6327, 0.9162, 0.8554]]}, "definitions": "The barrier for holes is the channel's valence edge less the insulator's, and that for electrons is the insulator's conduction edge less the channel's. By our own rule, the glass's valence edge passes over one filled level for every 20 anions, which in oxides usually puts it 0.2 to 0.7 eV under the highest, and with nitrogen can put it further. Its conduction edge passes over up to as many empty levels that are spread over fewer than ten atoms.", "run_times": ["r²SCAN and HSE06 on the channel in our DFT code, 2 runs (3 to 12 atoms): 24 to 45 s each on 16 vCPUs (AMD EPYC, Intel Xeon).", "melt, quench and vibrations of the glass with PET-MAD, 6 runs (143 atoms): 4,485 to 5,767 s each on 4 vCPUs (AMD EPYC).", "r²SCAN relaxation of the glass in our DFT code, 6 runs (143 atoms): 129 to 551 s each on 16 vCPUs (AMD EPYC, Intel Xeon).", "levels of the glass in our DFT code, once with HSE06 and twice with dielectric-dependent PBE0, 6 runs (143 atoms): 207 to 788 s each on 16 vCPUs (AMD EPYC, Intel Xeon).", "melt and quench of the film with PET-MAD, 16 runs (180 atoms): 1,360 to 6,644 s each on 4 vCPUs (AMD EPYC, Intel Xeon).", "relaxation of the sheet on the film with PET-MAD and D3, 16 runs (216 atoms): 603 to 1,295 s each on 4 vCPUs (AMD EPYC).", "r²SCAN+rVV10 relaxation of the stack in our DFT code, 16 runs (216 atoms): 62 to 134 s each on 16 vCPUs (AMD EPYC, Intel Xeon)."]}